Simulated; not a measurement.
{"reaction": "La(OEt)3 → La(OEt)2 + OEt", "what": "Loss of OEt from triethoxolanthanum as a radical, in the gas", "ligands": {"OEt": "ethoxo"}, "about": "Each species is calculated as one uncharged molecule in vacuum, in its lowest form found, whatever its form in a real solid, liquid or vapour. Molecules are chosen to fill series, and some have never been made.", "series": ["Loss of OEt from M(OEt)3 as a radical, in the gas", "Loss of X from LaX3 as a radical, in the gas", "Loss of OEt from La(OEt)Z2 as a radical, in the gas"], "method": {"program": "The DFT code, in Gaussian basis sets, with all electrons and scalar relativity (X2C).", "structures": "Shapes, conformers and spins were searched with the learned potential OrbMol-v2. The lowest few of each spin were then relaxed in PBE0-D3(BJ), which also gave the harmonic vibrations. That used x2c-TZVPPall on C and H, and the energies' basis on other atoms.", "energies": "Single points on those structures, each with a search for lower electronic states, in x2c-TZVPPall (quadruple zeta from K on) with added diffuse functions, and with no counterpoise correction. Open shells are unrestricted, and so is a singlet where that lowers it. Each species has the spin that is lowest in ωB97M-V, which is the main method. ωB97M(2) is a double hybrid. Its second-order term can fail badly for a partly filled d shell, above all in the first row.", "CCSD(T)": "On restricted Hartree–Fock orbitals, in x2c-TZVPPall, plus MP2's change on going to x2c-QZVPPall with added diffuse functions. Hf to Hg instead have cc-pwCVTZ-PP and cc-pwCVQZ-PP, with core potentials. The valence is correlated, with any shells just under it, and the rest is frozen. It isn't extrapolated to a complete basis.", "thermal_terms": "An ideal gas at 1 bar, of rigid rotors with PBE0-D3(BJ)'s unscaled harmonic vibrations. The entropy of modes under about 100 cm⁻¹ is damped by Grimme's formula. Only one conformer counts, so entropies and free energies of floppy molecules are rough. All the methods share these terms, and the spin–orbit shift.", "charges_and_bond_orders": "Intrinsic charges and spin populations come from the DFT code's own form of intrinsic atomic orbitals, and bond orders are Wiberg–Mayer indices in similar orbitals.", "spin_orbit_coupling": "Its shift is that of self-consistent two-component PBE0, in a triple-zeta basis with spin–orbit core potentials on heavy atoms. A light degenerate radical has its first-order lowering instead, and a free F, Cl or Br atom has its hydride's shift plus that lowering (an atom's from the DFT code's built-in PBE atom)."}, "check_against_measurements": "This reaction counts as unchecked, as the check had too few cases like it. On 30 measured transition metals' bond enthalpies (nearly all to F, Cl or methyl, and none of them to Zr or Hf), ωB97M-V is off by a mean of 18 kJ/mol (4.8%), and passes the marks that were set beforehand.", "check_of_the_search": "Of 139 random reactions that were searched again, with 2.5 times the effort and other random starts, 0 of 263 species and 2 of 32 saddles came out over 4 kJ/mol lower. The largest fall in a barrier was 41 kJ/mol (13%). The reaction enthalpies moved by a mean of 0.1 kJ/mol (0.04%). That leaves out 1 whose repeat hadn't ended.", "products_less_reactants": {"enthalpy_at_298_K_kJ_per_mol": {"ωB97M-V": 448.3, "PBE0-D3(BJ)": 423.4, "r²SCAN-D4": 422.1, "ωB97M(2)": 440.4, "CCSD(T)": 446.8}, "agreement": "The 5 values agree on its sign. They span 26 kJ/mol, or 6% of ωB97M-V's.", "its_parts_kJ_per_mol": {"ωB97M-V electronic energy": 459.7, "spin–orbit shift": 0.0, "PBE0-D3(BJ) zero-point energy": -11.1, "heating to 298 K": -0.3}, "PBE0-D3(BJ)_entropy_at_298_K_J_per_mol_K": 164, "ωB97M-V_Gibbs_energy_at_1_bar_kJ_per_mol": {"298 K": 400, "500 K": 363, "700 K": 326}, "D3(BJ)_dispersion's_part_of_PBE0's_value_kJ_per_mol": 5.0}, "the_broken_bond_in_PBE0-D3(BJ)": {"ligand": "OEt", "distances_Å": {"La–O": 2.146}, "bond_order": 0.99, "relaxed_force_constant_N_per_m": 228, "ligand's_intrinsic_charge_e": -0.42, "ligand's_Bader_charge_e": -0.72, "electronic_energy_to_part_the_unrelaxed_fragments_kJ_per_mol": 446, "their_relaxation_afterwards_kJ_per_mol": {"the rest": -7, "the ligand": -6}}, "ceilings_on_the_rate": {"method": "A rough ceiling, as no path was searched: the equilibrium constant, times the rate at which the two products would rejoin if every collision of hard spheres 5 Å across did so, and at most kT/h. A barrier to rejoining, a change of spin or the need to line up makes the real rate lower, perhaps by powers of ten. It's the forward rate alone, in the high-pressure limit, so a small molecule at a reactor's pressure can be far slower, and a surface far faster. The rates aren't checked against measurements, and an error of 10 kJ/mol changes one 8-fold at 300 °C. The methods share their entropies, whose error can be tenfold too, and isn't in the spread.", "200 °C": {"log10_of_the_rate_per_s": {"ωB97M-V": -30.8, "PBE0-D3(BJ)": -28.1, "r²SCAN-D4": -27.9, "ωB97M(2)": -29.9, "CCSD(T)": -30.6}, "spread_across_methods_in_powers_of_ten": 2.9, "in_ωB97M-V": {"set_by": "the products' parting", "ΔH_kJ_per_mol": 447, "log10_of_the_prefactor_of_exp(−ΔH/RT)_per_s": 18.5}}, "300 °C": {"log10_of_the_rate_per_s": {"ωB97M-V": -22.1, "PBE0-D3(BJ)": -19.8, "r²SCAN-D4": -19.7, "ωB97M(2)": -21.4, "CCSD(T)": -22.0}, "spread_across_methods_in_powers_of_ten": 2.4, "in_ωB97M-V": {"set_by": "the products' parting", "ΔH_kJ_per_mol": 446, "log10_of_the_prefactor_of_exp(−ΔH/RT)_per_s": 18.5}}, "400 °C": {"log10_of_the_rate_per_s": {"ωB97M-V": -16.0, "PBE0-D3(BJ)": -14.0, "r²SCAN-D4": -13.9, "ωB97M(2)": -15.3, "CCSD(T)": -15.8}, "spread_across_methods_in_powers_of_ten": 2.0, "in_ωB97M-V": {"set_by": "the products' parting", "ΔH_kJ_per_mol": 445, "log10_of_the_prefactor_of_exp(−ΔH/RT)_per_s": 18.5}}}, "species": [{"species": "La(OEt)3", "name": "triethoxolanthanum", "formula": "C6H15LaO3", "spin": "singlet", "starts_relaxed": {"by the learned potential": 56, "by DFT, until clearly higher": 3}, "in_PBE0-D3(BJ)": {"bonds_to_the_centre": [{"ligand": "OEt", "count": 3, "distances_Å": {"La–O": 2.143}, "bond_order": 1.0, "relaxed_force_constant_N_per_m": 229, "ligand's_intrinsic_charge_e": -0.41}], "angles_degrees": {"O–La–O": [111, 113]}, "centre's_charge_e": {"intrinsic": 1.24, "Bader": 2.15}, "dipole_moment_D": 2.75, "highest_filled_level_eV": -6.98, "orbital_gap_eV": 5.83, "zero_point_energy_kJ_per_mol": 544.5, "entropy_at_298_K_J_per_mol_K": 560, "strongest_harmonic_infrared_bands_[cm⁻¹,km/mol]": [[354, 222], [920, 146], [1165, 1052], [2974, 397], [3117, 242]], "atoms_Å": "La 0.000 0.000 0.000; C -1.637 0.452 3.796; C -1.375 1.582 2.819; O -0.866 1.114 1.613; H -2.048 0.832 4.735; H -0.711 -0.083 4.020; H -2.348 -0.261 3.373; H -2.310 2.132 2.641; H -0.674 2.298 3.271; C -2.149 -3.336 1.381; C -1.281 -3.270 0.140; O -0.801 -1.986 -0.090; H -3.006 -2.666 1.283; H -2.521 -4.350 1.547; H -1.580 -3.030 2.262; H -1.862 -3.611 -0.729; H -0.442 -3.973 0.245; C 3.835 -1.119 1.238; C 3.513 -0.062 0.200; O 2.145 0.051 -0.018; H 4.913 -1.200 1.396; H 3.460 -2.094 0.919; H 3.368 -0.870 2.194; H 4.022 -0.314 -0.742; H 3.924 0.904 0.527"}}, {"species": "La(OEt)2", "name": "diethoxolanthanum", "formula": "C4H10LaO2", "spin": "doublet", "⟨S²⟩_in_ωB97M-V": 0.75, "starts_relaxed": {"by the learned potential": 36, "by DFT, until clearly higher": 3}, "in_PBE0-D3(BJ)": {"bonds_to_the_centre": [{"ligand": "OEt", "count": 2, "distances_Å": {"La–O": 2.089}, "bond_order": 1.16, "relaxed_force_constant_N_per_m": 270, "ligand's_intrinsic_charge_e": -0.33}], "angles_degrees": {"O–La–O": [111]}, "centre's_charge_e": {"intrinsic": 0.65, "Bader": 1.39}, "centre's_intrinsic_spin_population": 1.01, "dipole_moment_D": 0.05, "highest_filled_level_eV": -3.38, "orbital_gap_eV": 2.09, "zero_point_energy_kJ_per_mol": 364.2, "entropy_at_298_K_J_per_mol_K": 444, "strongest_harmonic_infrared_bands_[cm⁻¹,km/mol]": [[925, 90], [1148, 383], [1177, 417], [3002, 199], [3123, 128]], "atoms_Å": "La 0.000 0.000 0.000; C 3.561 1.067 -1.802; C 3.340 -0.152 -0.930; O 2.016 -0.244 -0.489; H 2.918 1.029 -2.683; H 3.331 1.981 -1.251; H 4.600 1.119 -2.137; H 4.008 -0.113 -0.061; H 3.597 -1.060 -1.489; C 0.410 3.823 -1.513; C -0.892 3.167 -1.103; O -0.692 1.874 -0.610; H 0.907 3.239 -2.290; H 0.231 4.829 -1.900; H 1.086 3.899 -0.659; H -1.573 3.123 -1.962; H -1.388 3.773 -0.335"}}, {"species": "OEt", "name": "ethoxyl radical", "formula": "C2H5O", "smiles": "CC[O]", "spin": "doublet", "⟨S²⟩_in_ωB97M-V": 0.754}], "run_times": ["search over shapes, conformers and spins, with the learned potential OrbMol-v2, 3 runs (8 to 25 atoms): 22 to 206 s each on 4 vCPUs (AMD EPYC).", "PBE0-D3(BJ) relaxations and vibrations, in the DFT code (25 atoms): 814 s on 16 vCPUs (AMD EPYC).", "single points in four functionals, with PBE0's charges and bond orders, in the DFT code (25 atoms): 167 s on 16 vCPUs (AMD EPYC).", "PBE0-D3(BJ) relaxations and vibrations, in the DFT code (17 atoms): 1,055 s on 8 vCPUs (AMD EPYC).", "single points in four functionals, with PBE0's charges and bond orders, in the DFT code (17 atoms): 626 s on 8 vCPUs (AMD EPYC).", "PBE0-D3(BJ) relaxations and vibrations, in the DFT code (8 atoms): 45 s on 4 vCPUs (AMD EPYC).", "single points in four functionals, with PBE0's charges and bond orders, in the DFT code (8 atoms): 31 s on 4 vCPUs (AMD EPYC).", "PBE0 single points without and with spin–orbit coupling, in the DFT code, 2 runs (17 to 25 atoms): 26 to 135 s each on 8 vCPUs (AMD EPYC).", "CCSD(T) in a triple-zeta basis, and MP2 in a quadruple-zeta one, in the DFT code (25 atoms): 46 s on one H200.", "CCSD(T) in a triple-zeta basis, and MP2 in a quadruple-zeta one, in the DFT code, in which at least one calculation stopped for want of memory (17 atoms): 481 s on 16 vCPUs (AMD EPYC).", "CCSD(T) in a triple-zeta basis, and MP2 in a quadruple-zeta one, in the DFT code (17 atoms): 2,228 s on 32 vCPUs (AMD EPYC).", "PBE0 single points without and with spin–orbit coupling, in the DFT code (8 atoms): 19 s on 4 vCPUs (AMD EPYC).", "CCSD(T) in a triple-zeta basis, and MP2 in a quadruple-zeta one, in the DFT code (8 atoms): 27 s on 8 vCPUs (AMD EPYC).", "PBE0-D3(BJ) single points of the two unrelaxed fragments, in the DFT code (17 atoms): 41 s on 8 vCPUs (AMD EPYC)."]}